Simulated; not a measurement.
{"formula": "Sr3MgIr8", "space_group": "R3m", "property": "optical response and colour of a metal", "method": {"name": "r²SCAN", "program": "dft", "known_error": "In our tests on 21 metals, its reflectance near 633 nm missed the measured one by 4 percentage points in the median, but by 19 to 28 in copper, TiN and AuAl₂, and in an earlier test by 38 in VN."}, "notes": ["The spectrum is that of independent particles, without local fields or spin–orbit coupling. The free electrons' damping isn't calculated, but taken as 0.1 eV. The transitions between bands are smeared by 0.1 eV, and their lifetimes, which would smooth peaks and dips, are left out.", "A reflectance is a flat surface's at normal incidence, and the colour is that of its mirror reflection in daylight. They and ε are means over polarisations. The film is free-standing and has that mean ε, and the sunlight is AM1.5G. The sphere is far smaller than the wavelength, and a value for a range is a mean over photon energy.", "The lowest plasmon is taken as the first energy at which ε₁ rises through zero with an ε₂ under 2, or under 5 if that zero is sharp. The strongest peak of energy loss can lie far higher. Over 8 eV ε₁ often grazes zero, so the plasmon can be many eV wide, and another zero could have counted. Its energy hasn't been tested against measurement."], "caution": "The crystal's structure or ground state is in some doubt; see the notes after the results.", "structure": {"cell": {"a": 5.414, "c": 26.066}, "sites": [["Sr", "3a", 0, 0, 0], ["Sr", "3a", 0, 0, 0.1255], ["Sr", "3a", 0, 0, 0.4998], ["Mg", "3a", 0, 0, 0.6245], ["Ir", "3a", 0, 0, 0.3116], ["Ir", "3a", 0, 0, 0.8117], ["Ir", "9b", 0.1624, 0.8376, 0.8987], ["Ir", "9b", 0.1714, 0.8286, 0.3916]], "relaxed_in": "r²SCAN", "starting_structure": "a calculated one from the Alexandria database"}, "values": {"unscreened_plasma_energy_of_free_electrons_eV": 2.85, "least_unscreened_plasma_energy_over_polarisations_eV": 2.5, "polarisation_of_plasmon_and_onset": "across c", "lowest_plasmon_eV": 21.8, "interband_onset_eV": null, "reflectance_percent": {"450 nm": 66, "550 nm": 70, "633 nm": 71, "650 nm": 71}, "permittivity_at_633_nm": {"ε1": -16, "ε2": 33}, "interband_ε2": {"0.5 eV": 67, "0.75 eV": 57, "1 eV": 53, "1.25 eV": 53, "1.5 eV": 60, "2 eV": 31, "3 eV": 12, "5 eV": 6.3}, "plasmonic_quality_−ε1/ε2_at_633_nm": 0.48, "colour_CIELAB": {"L*": 87, "a*": 0, "b*": 3, "C*": 3}, "sunlight_absorbed_by_an_opaque_piece_percent": 32, "daylight_through_a_10_nm_film_percent": 15, "width_of_hyperbolic_range_eV": 0.0, "absorption_of_a_small_sphere_in_water_um2_per_um3": {"400 to 700 nm": 12, "700 to 1350 nm": 2.6}, "mean_interband_ε2_from_800_to_2500_nm": 56}, "ground_state": {"method": "r²SCAN", "program": "dft", "energy_above_hull_meV_per_atom": 89, "magnetic_order": "none"}, "notes_on_the_results": {"notes": ["The free electrons' plasma energy is 2.85 eV (3.0 across c and 2.5 along c). The plasmon is given for light polarised across c, where the crystal conducts best. That polarisation's ε₁ first rises through zero at 0.55 eV, but with an ε₂ of 59 that is too damped to count as a plasmon. The lowest zero that is sharp, or has little loss, is the plasmon at 21.80 eV.", "For light polarised across c, the ε₂ of the transitions between bands is already over 1 at 0.3 eV, the lowest energy that is looked at, so no onset is given. A clear window, in which it stays under 1 just above the plasmon, is looked for only where the plasmon lies under 5 eV.", "The absorption of a small sphere of it in water has no strong, clear peak between 0.5 and 5 eV, but rises to 77 μm² per μm³ by 5 eV. The sphere's plasmon needs ε₁ near −3.5 and a small ε₂.", "From 0.39 eV to 0.54 eV, ε₁ is negative for one polarisation and positive for another, and that is the widest of several such stretches. But to count as hyperbolic it has to be larger in size than ε₂ in both, and no such range is 0.05 eV wide. Within that stretch it comes nearest at 0.51 eV, where ε is −7.2 + 63i across c and 9.1 + 91i along c.", "The remaining notes are on the crystal's structure and ground state.", "Spin–orbit coupling takes the ground state's density of states at the Fermi level from 0.74 to 0.97 per eV per atom. So large a change may come from a sharp peak, and is then unreliable."]}, "run_times": {"this_property": ["r²SCAN single point with independent-particle optics (12 atoms, 256 k-points, 210 bands, k·p interpolation between the k-points): 4.3 min on 4 vCPUs (Intel Xeon)."]}}